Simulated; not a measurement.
{"material": "amorphous Ti₀.₆Si₀.₄O₂ on monolayer MoSe₂", "family": "amorphous insulators on monolayer channels", "design": {"channel": "MoSe2", "host": "Ti", "guest": "Si", "share": 0.4, "nitrogen": 0}, "what": "one periodic stack of amorphous Ti₀.₆Si₀.₄O₂ and monolayer MoSe₂, with two interfaces", "formula": "Mo12Ti26H8O90Se24Si17", "method": "A stack is periodic, with one perfect trigonal prismatic sheet of 12 formula units between the two faces of a film of the insulator. The film was melted and quenched alone by the learned potential PET-MAD, with every mass set to 25 u, and four hydrogens on each face, which extra anions balance (two H₂O in an oxide). Restraints kept it within 21 Å, the anions apart, and each hydrogen on an anion near its face. That potential, with D3's dispersion, laid the sheet on the film and set the stack's height. Then r²SCAN+rVV10 relaxed its atoms for up to about eight steps at Γ, and r²SCAN at one other k-point lined up the sheet and the film's middle by the potentials at their atoms. The insulator's edges are medians over 6 cells of the glass alone, which PET-MAD quenched and r²SCAN relaxed. They are from PBE0 with 1/ε∞ of exact exchange, in one snapshot of PET-MAD's zero-point and 300 K vibrations. The sheet is cut from the 2H crystal, as r²SCAN+rVV10 relaxes that. Its edges are the free sheet's in HSE06, each moved as spin–orbit coupling moves r²SCAN's. The code is our DFT code, but for the crystal, the spin–orbit shifts and the glass's ε∞, which are VASP's.", "check_against_measurements": {"summary": "This method failed its check, against 20 barriers for holes by photoemission on MoS₂ and WS₂ of one or more layers. A change of insulator was 1.31 eV off (root mean square), where 0.5 was allowed and predicting no change gives 1.28. The values were 1.0 eV off, and the worst, one each of TiO₂ and ZnO, 2.5 eV. Three changes of channel on silica were 0.95 eV off, against 0.57. Six conduction edges by internal photoemission were from 0.4 eV too low to 1.4 eV too high. These figures are from before hydrogen was tethered to the anions in the melt. The channel's gap, which the barrier for electrons subtracts, is unchecked, as are the density, the permittivity and the bonds.", "properties": {}}, "caveats": ["The barriers rest on the dipoles of the film's faces, which the potential and the assumed amount of hydrogen set, and the standard errors leave that out. The potential feels no long-range field, and nothing keeps a film unpolarised. So a stack's barriers are for the film's middle, between faces whose own can differ by 2 eV. An insulator that is grown on a sheet may meet it quite differently, and its screening of the sheet's gap isn't included.", "A stack has a gap if r²SCAN gives it over 0.3 eV at its one k-point. The others are averaged in, and the mean is unsound if they are the majority.", "By our own rule, a cell is partly crystallised if its cations' strongest Bragg peak is over half a perfect crystal's. Glassy ones have 0.15 to 0.4 of it, and some lie between.", "The hybrid's gaps of these glasses can miss those of real films by about 2 eV either way. Silica's is 9.9 eV against a measured 8.9 (Afanas'ev and Stesmans, 2000).", "The quick quench leaves defects in some films, such as molecules of water, or silicon with under four anions."], "this_stack": {"electron_barrier_ev": 0.407, "hole_barrier_ev": 3.912, "r2scan_gap_at_one_k_point_ev": 0.887}, "mean_of_all_stacks": {"electron_barrier_ev": 0.652, "hole_barrier_ev": 3.668, "percent_with_a_gap": 93.75}, "partly_crystallised": false, "strongest_bragg_peak_of_the_cations": 0.24, "closest_pair_across_without_hydrogen": {"atoms": "Se–O", "angstrom": 3.02}, "hydrogens_on_no_anion": 0, "oxygens_with_two_or_more_hydrogens": 1, "silicons_with_under_four_anions": 0, "quench_ps": 14.4, "structure_from_learned_potential": {"lattice_angstrom": [[11.46, 0.0, 0.0], [-5.73, 9.924, 0.0], [0.0, 0.0, 25.131]], "sites_fractional": [["Mo", 0.1567, 0.667, 0.0648], ["Se", 0.8242, 0.3332, 0.9988], ["Se", 0.822, 0.3338, 0.1302], ["Mo", 0.3236, 0.9997, 0.065], ["Se", 0.9901, 0.6674, 0.9987], ["Se", 0.9886, 0.6655, 0.1298], ["Mo", 0.1576, 0.1687, 0.0655], ["Se", 0.8228, 0.834, 0.9993], ["Se", 0.8227, 0.8328, 0.1312], ["Mo", 0.3241, 0.5004, 0.0654], ["Se", 0.9909, 0.1682, 0.0005], ["Se", 0.9901, 0.1679, 0.1312], ["Mo", 0.49, 0.833, 0.0645], ["Se", 0.1575, 0.5003, 0.9994], ["Se", 0.1572, 0.5016, 0.1313], ["Mo", 0.4905, 0.3333, 0.0651], ["Se", 0.1562, 0.0008, 0.9994], ["Se", 0.1558, 0.0001, 0.13], ["Mo", 0.6568, 0.6669, 0.0649], ["Se", 0.3241, 0.3339, 0.9993], ["Se", 0.3244, 0.3341, 0.1315], ["Mo", 0.8231, 0.9999, 0.0654], ["Se", 0.4899, 0.6661, 0.9992], ["Se", 0.4904, 0.6674, 0.1307], ["Mo", 0.6565, 0.1662, 0.0645], ["Se", 0.3234, 0.8335, 0.9988], ["Se", 0.3237, 0.8331, 0.1304], ["Mo", 0.8227, 0.5001, 0.0642], ["Se", 0.4899, 0.1661, 0.9993], ["Se", 0.4904, 0.1659, 0.1303], ["Mo", 0.9884, 0.8325, 0.0649], ["Se", 0.656, 0.5001, 0.9989], ["Se", 0.6572, 0.5003, 0.1305], ["Mo", 0.9907, 0.3348, 0.0655], ["Se", 0.6575, 0.9994, 0.9988], ["Se", 0.6552, 0.9997, 0.1303], ["O", 0.3975, 0.7105, 0.4069], ["Ti", 0.4559, 0.4825, 0.648], ["O", 0.0765, 0.1004, 0.3648], ["O", 0.3644, 0.5716, 0.6341], ["Ti", 0.907, 0.49, 0.5783], ["Ti", 0.312, 0.3363, 0.5011], ["O", 0.8036, 0.8966, 0.3347], ["O", 0.8875, 0.321, 0.5788], ["O", 0.8064, 0.0224, 0.2398], ["O", 0.8355, 0.9596, 0.691], ["O", 0.4109, 0.9597, 0.3977], ["O", 0.1194, 0.5466, 0.6932], ["O", 0.3625, 0.5015, 0.464], ["O", 0.6728, 0.7891, 0.7652], ["O", 0.446, 0.6882, 0.5467], ["O", 0.7981, 0.7099, 0.6955], ["O", 0.6324, 0.5518, 0.6219], ["O", 0.838, 0.6882, 0.3708], ["Ti", 0.5733, 0.0267, 0.5235], ["O", 0.6167, 0.6068, 0.4928], ["O", 0.4444, 0.3444, 0.2972], ["O", 0.8729, 0.2871, 0.3996], ["O", 0.9298, 0.115, 0.5737], ["Si", 0.5011, 0.4876, 0.3289], ["Ti", 0.0977, 0.3849, 0.7145], ["Ti", 0.1595, 0.9769, 0.2588], ["Ti", 0.4109, 0.1422, 0.5619], ["Ti", 0.7544, 0.6502, 0.4362], ["O", 0.6191, 0.4527, 0.8603], ["Ti", 0.1221, 0.6772, 0.6529], ["O", 0.9139, 0.3709, 0.2536], ["Ti", 0.1799, 0.2235, 0.6169], ["O", 0.6316, 0.9239, 0.578], ["Ti", 0.2511, 0.5705, 0.569], ["Ti", 0.835, 0.6811, 0.6264], ["O", 0.3042, 0.7389, 0.6117], ["O", 0.2907, 0.004, 0.606], ["Si", 0.3828, 0.4498, 0.7728], ["O", 0.224, 0.8136, 0.7006], ["O", 0.6199, 0.9394, 0.376], ["O", 0.3359, 0.3019, 0.6525], ["Si", 0.7289, 0.8, 0.7049], ["Ti", 0.8207, 0.1036, 0.7355], ["O", 0.1098, 0.1268, 0.2536], ["O", 0.4858, 0.9283, 0.6718], ["O", 0.5651, 0.3138, 0.5661], ["Ti", 0.8259, 0.327, 0.4584], ["O", 0.4346, 0.1988, 0.8789], ["O", 0.3358, 0.1201, 0.2401], ["O", 0.4012, 0.7807, 0.7584], ["Si", 0.5719, 0.3649, 0.4297], ["Si", 0.6004, 0.0845, 0.6512], ["Si", 0.4828, 0.873, 0.4114], ["O", 0.227, 0.3962, 0.7591], ["O", 0.6278, 0.6138, 0.299], ["O", 0.854, 0.613, 0.2606], ["Si", 0.5665, 0.1448, 0.7533], ["O", 0.872, 0.039, 0.7908], ["O", 0.487, 0.1335, 0.3172], ["O", 0.4298, 0.0504, 0.5076], ["O", 0.5891, 0.1905, 0.6908], ["O", 0.1781, 0.9549, 0.3289], ["O", 0.0903, 0.5761, 0.585], ["O", 0.833, 0.4235, 0.3344], ["O", 0.1242, 0.7543, 0.4844], ["O", 0.4568, 0.3269, 0.4745], ["O", 0.1484, 0.3581, 0.5621], ["O", 0.7017, 0.1727, 0.493], ["O", 0.6661, 0.0849, 0.7651], ["O", 0.5751, 0.2319, 0.4101], ["Si", 0.9802, 0.2665, 0.5517], ["O", 0.1075, 0.9428, 0.4322], ["O", 0.8683, 0.0347, 0.8985], ["O", 0.5555, 0.0975, 0.5921], ["O", 0.0874, 0.9303, 0.5373], ["O", 0.5305, 0.8835, 0.4741], ["Si", 0.103, 0.6082, 0.4692], ["Ti", 0.8164, 0.7216, 0.3022], ["O", 0.9119, 0.558, 0.6456], ["Ti", 0.48, 0.7703, 0.6163], ["O", 0.0426, 0.7927, 0.6249], ["O", 0.0883, 0.2799, 0.6606], ["O", 0.86, 0.0327, 0.4253], ["O", 0.1457, 0.8274, 0.2285], ["Ti", 0.4941, 0.6689, 0.4748], ["O", 0.6707, 0.765, 0.4223], ["Ti", 0.5128, 0.7472, 0.7989], ["O", 0.2758, 0.1973, 0.5533], ["Si", 0.4715, 0.2278, 0.272], ["O", 0.2185, 0.5956, 0.5019], ["O", 0.1409, 0.5212, 0.3123], ["O", 0.9592, 0.8889, 0.2698], ["O", 0.478, 0.5095, 0.7205], ["O", 0.9604, 0.2715, 0.4876], ["O", 0.7226, 0.4566, 0.4544], ["O", 0.8056, 0.5722, 0.5602], ["O", 0.0938, 0.0457, 0.6309], ["O", 0.1554, 0.2237, 0.4636], ["O", 0.5883, 0.2641, 0.792], ["O", 0.6185, 0.3088, 0.2435], ["Si", 0.4478, 0.109, 0.3789], ["O", 0.5652, 0.4666, 0.3859], ["Ti", 0.0158, 0.2055, 0.4242], ["Ti", 0.6015, 0.4809, 0.5508], ["O", 0.5994, 0.8525, 0.854], ["O", 0.894, 0.7531, 0.476], ["Ti", 0.799, 0.9718, 0.613], ["O", 0.935, 0.1924, 0.3142], ["O", 0.1214, 0.5859, 0.4084], ["O", 0.4305, 0.5719, 0.816], ["O", 0.4009, 0.3315, 0.7994], ["O", 0.4274, 0.449, 0.5623], ["O", 0.327, 0.1401, 0.3926], ["O", 0.115, 0.3581, 0.3833], ["Ti", 0.957, 0.053, 0.3032], ["O", 0.7463, 0.0964, 0.658], ["O", 0.827, 0.8314, 0.5992], ["Ti", 0.7854, 0.917, 0.8441], ["Si", 0.5098, 0.3116, 0.8326], ["Si", 0.3743, 0.8818, 0.7225], ["O", 0.9528, 0.4955, 0.493], ["O", 0.9319, 0.2806, 0.7427], ["Ti", 0.2393, 0.5368, 0.3699], ["Ti", 0.7967, 0.4292, 0.2668], ["O", 0.8242, 0.785, 0.8577], ["O", 0.3795, 0.5137, 0.3413], ["Si", 0.169, 0.0344, 0.3809], ["Si", 0.056, 0.8473, 0.4831], ["Si", 0.7423, 0.9119, 0.3914], ["O", 0.6074, 0.7698, 0.6627], ["Ti", 0.9687, 0.3737, 0.3261], ["O", 0.4132, 0.0169, 0.7571], ["Si", 0.13, 0.9434, 0.5997], ["H", 0.0631, 0.7441, 0.2364], ["H", 0.7205, 0.9596, 0.2555], ["H", 0.1828, 0.2182, 0.2577], ["H", 0.8121, 0.1097, 0.2422], ["H", 0.917, 0.1284, 0.8888], ["H", 0.777, 0.6949, 0.8433], ["H", 0.6424, 0.4502, 0.897], ["H", 0.3789, 0.1072, 0.8674]]}, "structure_after_r2scan": {"lattice_angstrom": [[11.46, 0.0, 0.0], [-5.73, 9.924, 0.0], [0.0, 0.0, 25.131]], "sites_fractional": [["Mo", 0.1503, 0.676, 0.0646], ["Se", 0.817, 0.3422, 0.9981], ["Se", 0.8154, 0.3431, 0.1306], ["Mo", 0.3166, 0.0083, 0.0647], ["Se", 0.9833, 0.6761, 0.9983], ["Se", 0.9816, 0.6734, 0.13], ["Mo", 0.1506, 0.1766, 0.0654], ["Se", 0.8154, 0.8415, 0.9992], ["Se", 0.8157, 0.8416, 0.1314], ["Mo", 0.3163, 0.5087, 0.0652], ["Se", 0.9842, 0.1779, 0.0], ["Se", 0.9838, 0.1774, 0.1309], ["Mo", 0.4832, 0.8422, 0.0641], ["Se", 0.1504, 0.5092, 0.9988], ["Se", 0.1502, 0.5103, 0.1316], ["Mo", 0.4827, 0.3416, 0.0648], ["Se", 0.149, 0.0091, 0.9989], ["Se", 0.1494, 0.0084, 0.1307], ["Mo", 0.6493, 0.6754, 0.0649], ["Se", 0.3162, 0.3422, 0.9988], ["Se", 0.3173, 0.3425, 0.1316], ["Mo", 0.8169, 0.0089, 0.0651], ["Se", 0.4826, 0.6747, 0.9985], ["Se", 0.4831, 0.6762, 0.131], ["Mo", 0.6502, 0.1756, 0.0643], ["Se", 0.3167, 0.8424, 0.9981], ["Se", 0.3178, 0.8421, 0.1306], ["Mo", 0.8156, 0.5085, 0.0639], ["Se", 0.4834, 0.1751, 0.9988], ["Se", 0.4838, 0.1748, 0.1302], ["Mo", 0.9819, 0.8414, 0.065], ["Se", 0.6484, 0.5087, 0.9984], ["Se", 0.6497, 0.5087, 0.1308], ["Mo", 0.9837, 0.3444, 0.0652], ["Se", 0.6511, 0.0089, 0.9982], ["Se", 0.6489, 0.0085, 0.1305], ["O", 0.3936, 0.7133, 0.4059], ["Ti", 0.4616, 0.483, 0.6447], ["O", 0.0778, 0.0918, 0.3659], ["O", 0.3645, 0.5706, 0.6337], ["Ti", 0.9026, 0.4811, 0.5797], ["Ti", 0.3062, 0.3348, 0.5016], ["O", 0.8008, 0.8946, 0.3333], ["O", 0.8896, 0.3129, 0.5764], ["O", 0.8273, 0.037, 0.238], ["O", 0.837, 0.9531, 0.6907], ["O", 0.4162, 0.9688, 0.4006], ["O", 0.1177, 0.5394, 0.6925], ["O", 0.3589, 0.5001, 0.4646], ["O", 0.671, 0.7847, 0.7636], ["O", 0.4388, 0.6887, 0.5472], ["O", 0.796, 0.7022, 0.6947], ["O", 0.637, 0.5518, 0.6184], ["O", 0.8375, 0.6878, 0.3732], ["Ti", 0.5704, 0.0192, 0.5251], ["O", 0.6129, 0.6218, 0.4965], ["O", 0.4444, 0.3455, 0.2977], ["O", 0.8795, 0.2773, 0.3988], ["O", 0.9321, 0.1071, 0.5755], ["Si", 0.5027, 0.4901, 0.3281], ["Ti", 0.0996, 0.3797, 0.7144], ["Ti", 0.1669, 0.9766, 0.2583], ["Ti", 0.414, 0.1424, 0.5627], ["Ti", 0.7526, 0.6604, 0.4379], ["O", 0.6276, 0.4492, 0.8581], ["Ti", 0.1211, 0.6723, 0.6537], ["O", 0.9106, 0.3594, 0.2554], ["Ti", 0.1897, 0.221, 0.6182], ["O", 0.6295, 0.9186, 0.5775], ["Ti", 0.2485, 0.5676, 0.5692], ["Ti", 0.836, 0.6773, 0.6255], ["O", 0.2981, 0.7336, 0.6126], ["O", 0.2962, 0.0031, 0.6074], ["Si", 0.391, 0.4509, 0.7702], ["O", 0.2232, 0.8066, 0.702], ["O", 0.6193, 0.9431, 0.3759], ["O", 0.3465, 0.3003, 0.6529], ["Si", 0.7282, 0.7935, 0.7043], ["Ti", 0.8213, 0.094, 0.7369], ["O", 0.1117, 0.122, 0.2536], ["O", 0.4838, 0.9227, 0.6718], ["O", 0.5695, 0.3138, 0.5646], ["Ti", 0.8426, 0.3064, 0.4616], ["O", 0.4251, 0.2014, 0.8779], ["O", 0.3419, 0.1194, 0.2421], ["O", 0.4047, 0.7774, 0.7593], ["Si", 0.5711, 0.3739, 0.4317], ["Si", 0.601, 0.0797, 0.6524], ["Si", 0.482, 0.8753, 0.411], ["O", 0.234, 0.3967, 0.7572], ["O", 0.6325, 0.6131, 0.2987], ["O", 0.8632, 0.6118, 0.2643], ["Si", 0.5685, 0.1391, 0.7552], ["O", 0.8744, 0.0309, 0.7914], ["O", 0.4966, 0.1427, 0.3201], ["O", 0.4301, 0.0481, 0.5088], ["O", 0.5927, 0.1862, 0.6925], ["O", 0.1863, 0.9541, 0.329], ["O", 0.0855, 0.5675, 0.5855], ["O", 0.8331, 0.4182, 0.3357], ["O", 0.1082, 0.7415, 0.4864], ["O", 0.4547, 0.33, 0.4763], ["O", 0.1524, 0.3519, 0.5609], ["O", 0.7005, 0.1591, 0.493], ["O", 0.6662, 0.0763, 0.766], ["O", 0.5812, 0.2436, 0.4135], ["Si", 0.9845, 0.2572, 0.5526], ["O", 0.1182, 0.939, 0.4327], ["O", 0.8938, 0.0135, 0.8991], ["O", 0.5593, 0.0974, 0.5932], ["O", 0.0957, 0.9327, 0.5381], ["O", 0.5266, 0.8785, 0.4741], ["Si", 0.0956, 0.6008, 0.4687], ["Ti", 0.8203, 0.719, 0.3035], ["O", 0.9092, 0.5514, 0.6462], ["Ti", 0.4763, 0.7667, 0.6173], ["O", 0.0454, 0.7887, 0.6243], ["O", 0.0951, 0.2821, 0.6587], ["O", 0.8594, 0.0291, 0.4238], ["O", 0.1472, 0.8246, 0.2293], ["Ti", 0.4882, 0.6708, 0.475], ["O", 0.6643, 0.765, 0.4205], ["Ti", 0.5176, 0.7462, 0.8011], ["O", 0.2786, 0.1964, 0.5544], ["Si", 0.4755, 0.2306, 0.2735], ["O", 0.2122, 0.5903, 0.5021], ["O", 0.1384, 0.5158, 0.312], ["O", 0.9634, 0.8863, 0.2724], ["O", 0.4839, 0.514, 0.7175], ["O", 0.9664, 0.2557, 0.4877], ["O", 0.7093, 0.4775, 0.4626], ["O", 0.8113, 0.571, 0.5594], ["O", 0.1009, 0.0437, 0.6331], ["O", 0.1602, 0.2167, 0.4624], ["O", 0.5915, 0.2573, 0.7946], ["O", 0.6218, 0.3118, 0.2449], ["Si", 0.4557, 0.119, 0.3815], ["O", 0.5614, 0.4695, 0.3864], ["Ti", 0.0239, 0.1964, 0.4183], ["Ti", 0.6054, 0.4801, 0.5458], ["O", 0.6131, 0.8481, 0.8557], ["O", 0.8922, 0.769, 0.4776], ["Ti", 0.7956, 0.9641, 0.6134], ["O", 0.9479, 0.1918, 0.3185], ["O", 0.1167, 0.5807, 0.408], ["O", 0.4384, 0.5692, 0.8153], ["O", 0.4081, 0.3299, 0.7942], ["O", 0.4307, 0.4493, 0.5631], ["O", 0.3309, 0.1449, 0.3935], ["O", 0.1287, 0.3607, 0.3866], ["Ti", 0.9574, 0.0463, 0.3019], ["O", 0.7453, 0.088, 0.6584], ["O", 0.8309, 0.8287, 0.5994], ["Ti", 0.7961, 0.9055, 0.8448], ["Si", 0.5111, 0.3097, 0.8319], ["Si", 0.3744, 0.8766, 0.7237], ["O", 0.9463, 0.482, 0.4916], ["O", 0.9348, 0.2715, 0.7423], ["Ti", 0.2411, 0.538, 0.3691], ["Ti", 0.7991, 0.4263, 0.2677], ["O", 0.8265, 0.7665, 0.8507], ["O", 0.3831, 0.5206, 0.3393], ["Si", 0.1757, 0.0309, 0.3811], ["Si", 0.0548, 0.8471, 0.4841], ["Si", 0.7398, 0.9117, 0.3895], ["O", 0.6109, 0.7689, 0.6603], ["Ti", 0.9686, 0.3687, 0.3261], ["O", 0.4139, 0.0128, 0.7571], ["Si", 0.135, 0.9413, 0.6007], ["H", 0.0648, 0.7401, 0.2366], ["H", 0.7355, 0.9634, 0.2361], ["H", 0.1815, 0.2155, 0.2526], ["H", 0.8242, 0.1203, 0.2377], ["H", 0.9401, 0.1101, 0.8954], ["H", 0.7791, 0.6744, 0.8383], ["H", 0.6139, 0.4743, 0.8932], ["H", 0.3325, 0.1355, 0.8711]]}, "definitions": "The barrier for holes is the channel's valence edge less the insulator's, and that for electrons is the insulator's conduction edge less the channel's. By our own rule, the glass's valence edge passes over one filled level for every 20 anions, which in oxides usually puts it 0.2 to 0.7 eV under the highest, and with nitrogen can put it further. Its conduction edge passes over up to as many empty levels that are spread over fewer than ten atoms.", "run_times": ["r²SCAN and HSE06 on the channel in our DFT code, 2 runs (3 to 12 atoms): 10 to 58 s each on 16 vCPUs (AMD EPYC).", "melt, quench and vibrations of the glass with PET-MAD, 6 runs (105 atoms): 3,016 to 3,149 s each on 4 vCPUs (AMD EPYC).", "r²SCAN relaxation of the glass in our DFT code, 6 runs (105 atoms): 225 to 812 s each on 16 vCPUs (AMD EPYC, Intel Xeon).", "levels of the glass in our DFT code, once with HSE06 and twice with dielectric-dependent PBE0, 6 runs (105 atoms): 251 to 456 s each on 16 vCPUs (AMD EPYC, Intel Xeon).", "melt and quench of the film with PET-MAD, 16 runs (141 atoms): 1,020 to 3,281 s each on 4 vCPUs (AMD EPYC, Intel Xeon).", "relaxation of the sheet on the film with PET-MAD and D3, 16 runs (177 atoms): 425 to 999 s each on 4 vCPUs (AMD EPYC).", "r²SCAN+rVV10 relaxation of the stack in our DFT code, 16 runs (177 atoms): 89 to 363 s each on 16 vCPUs (AMD EPYC, Intel Xeon)."]}